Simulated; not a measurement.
{"formula": "VO(PO4)", "space_group": "P4/nmm", "property": "effective masses", "method": {"name": "r²SCAN+rVV10 without spin–orbit coupling or phonons, as the bare bands' conductivity masses, averaged over each edge's carriers at 300 K", "program": "The DFT code and BoltzTraP2 26.3.1"}, "notes": ["A carrier's mass is the harmonic mean over directions.", "The distance to the next band is the least at one k-point, among the states within 0.1 eV of the edge.", "The remaining notes are on the crystal's structure and ground state.", "The gap in r²SCAN+rVV10 is typically 20 to 30% too narrow, by our tests."], "caution": "Some of these results are doubtful; see the notes after them.", "values": {"electron_mass_mₑ": 2.6, "electron_masses_by_direction_mₑ": {"in the ab plane": 2.0, "along c": 6.2}, "electron_density_of_states_mass_mₑ": 4.9, "effective_density_of_conduction_states_at_300_K_per_cm3": 2.7e+20, "conduction_bottom_at": "M", "distance_to_the_next_conduction_band_eV": 0.0, "hole_mass_mₑ": 1.9, "hole_masses_by_direction_mₑ": {"in the ab plane": 1.4, "along c": 5.0}, "hole_density_of_states_mass_mₑ": 2.1, "effective_density_of_valence_states_at_300_K_per_cm3": 7.8e+19, "valence_top_at": "Γ", "distance_to_the_next_valence_band_eV": 0.83}, "structure": {"origin_choice": 2, "cell": {"a": 6.175, "c": 4.17}, "sites": [["V", "2c", 0.25, 0.25, 0.1231], ["P", "2a", 0.75, 0.25, 0], ["O", "2c", 0.25, 0.25, 0.7468], ["O", "8i", 0.25, 0.5485, 0.2158]], "relaxed_in": "r²SCAN+rVV10", "starting_structure": "a calculated one from the Alexandria database"}, "ground_state": {"method": "r²SCAN+rVV10", "program": "dft", "energy_above_hull_meV_per_atom": 21, "magnetic_order": "none"}, "notes_on_the_results": {"notes": ["Two bands meet at the conduction bottom, to within 5 meV.", "The gap of these bands, 1.73 eV, is well under HSE06's with spin–orbit coupling, 2.98, so their edges may be other states than the real ones, or have other shapes.", "The remaining notes are on the crystal's structure and ground state.", "The crystal lies 21 meV per atom above another structure of this formula, one from the Materials Project in space group P4/n."], "on_the_method": {"known_error": "These bands' gap is far from HSE06's, which our tests don't cover, and a light band's mass can then be off by a factor of two or more."}}, "run_times": {"this_property": ["r²SCAN+rVV10 single point with band energies, 2 runs (14 atoms, 54 k-points): 8 s (bands at 1 k-point) and 14 s (bands at 45 k-points) on 4 vCPUs (Intel Xeon).", "r²SCAN+rVV10 single point with band energies, 4 runs (14 atoms, 54 k-points): from 9 s (bands at 203 k-points) to 21 s (bands at 217 k-points) on 16 vCPUs (Intel Xeon), summing to 54 s.", "BoltzTraP2, band interpolation and Boltzmann transport (14 atoms, 4 bands, 425 irreducible k-points): 6 s on 4 vCPUs (AMD EPYC).", "Together these used 16 vCPU-minutes."]}}